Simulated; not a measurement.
{"formula": "Nd2Sn2O7", "space_group": "Fd-3m", "property": "infrared spectrum", "method": {"name": "r²SCAN, from the harmonic vibrations at Γ and the Born charges", "program": "our DFT code", "known_error": "In our tests of r²SCAN on 200 measured infrared and Raman lines of 41 crystals, half of the frequencies were within 1.6% and nine in ten within 7%, soft ones worst, but no intensity was compared with a measurement; none of those tests used our PAW files with 4f in the core."}, "notes": ["By symmetry, the optical modes are A1g + Eg + 4T2g, seen in Raman spectra alone; 7T1u, seen in infrared spectra alone; and 3A2u + 3Eu + 2T1g + 4T2u, seen in neither.", "Only a few kinds of bond are examined in naming a mode's motion, so it may also stretch others.", "The lines are at their harmonic, transverse frequencies. Stability away from Γ wasn't calculated. Intensities are areas, averaged over directions and for a mole of the formula as it's written. A relative one has the largest as 100, and is null where symmetry forbids the line. Only the main shares of the kinetic energy are given.", "The values leave out spin–orbit coupling.", "The remaining notes are on the crystal's structure and ground state.", "Nd is calculated as trivalent, with its 4f electrons held in the core, so their moment and levels are left out. Its PAW file is pslibrary's, regenerated with an added f projector that was set by agreement with VASP.", "The gap in r²SCAN is usually too narrow, but the 4f levels that are left out, above all Pr's and Tb's, can really lie inside a wide gap, and make the real one narrower still.", "The ground state's values with spin–orbit coupling are our DFT code's without it, plus the changes that VASP finds in r²SCAN, since our DFT code can't add it with our PAW files that hold 4f electrons in the core."], "values": {"infrared_active_lines": 7, "strongest_line_cm-1": 356, "its_intensity_km_per_mol": 5006, "total_intensity_km_per_mol": 8777, "highest_polar_longitudinal_frequency_cm-1": 667, "lines": [{"frequency_cm-1": 64, "symmetry": "T2u", "relative_intensity": null, "raman_active": false, "kinetic_energy": "Nd 99%"}, {"frequency_cm-1": 100, "symmetry": "Eu", "relative_intensity": null, "raman_active": false, "kinetic_energy": "Nd 75%, Sn 21%"}, {"frequency_cm-1": 107, "symmetry": "T1u", "relative_intensity": 5, "raman_active": false, "kinetic_energy": "Sn 47%, Nd 44%"}, {"frequency_cm-1": 142, "symmetry": "T1u", "relative_intensity": 5, "raman_active": false, "kinetic_energy": "Nd 89%"}, {"frequency_cm-1": 159, "symmetry": "T2u", "relative_intensity": null, "raman_active": false, "kinetic_energy": "Sn 88%"}, {"frequency_cm-1": 190, "symmetry": "Eu", "relative_intensity": null, "raman_active": false, "kinetic_energy": "Sn 39%, O 38%, Nd 23%"}, {"frequency_cm-1": 208, "symmetry": "T1u", "relative_intensity": 28, "raman_active": false, "kinetic_energy": "Sn 61%, O 32%"}, {"frequency_cm-1": 251, "symmetry": "T1g", "relative_intensity": null, "raman_active": false, "kinetic_energy": "O 100%"}, {"frequency_cm-1": 253, "symmetry": "A2u", "relative_intensity": null, "raman_active": false, "kinetic_energy": "Sn 68%, Nd 29%"}, {"frequency_cm-1": 277, "symmetry": "A2u", "relative_intensity": null, "raman_active": false, "kinetic_energy": "Nd 70%, Sn 30%"}, {"frequency_cm-1": 285, "symmetry": "T2u", "relative_intensity": null, "raman_active": false, "kinetic_energy": "O 94%"}, {"frequency_cm-1": 309, "symmetry": "T2g", "relative_intensity": null, "raman_active": true, "kinetic_energy": "O 100%"}, {"frequency_cm-1": 316, "symmetry": "T1u", "relative_intensity": 5, "raman_active": false, "kinetic_energy": "O 82%"}, {"frequency_cm-1": 346, "symmetry": "Eg", "relative_intensity": null, "raman_active": true, "kinetic_energy": "O 100%"}, {"frequency_cm-1": 356, "symmetry": "T1u", "relative_intensity": 100, "raman_active": false, "kinetic_energy": "O 70%, Sn 22%"}, {"frequency_cm-1": 390, "symmetry": "Eu", "relative_intensity": null, "raman_active": false, "kinetic_energy": "O 58%, Sn 40%", "motion": "stretches Sn–O"}, {"frequency_cm-1": 413, "symmetry": "T1u", "relative_intensity": 0, "raman_active": false, "kinetic_energy": "O 88%"}, {"frequency_cm-1": 417, "symmetry": "T2g", "relative_intensity": null, "raman_active": true, "kinetic_energy": "O 100%"}, {"frequency_cm-1": 456, "symmetry": "A2u", "relative_intensity": null, "raman_active": false, "kinetic_energy": "O 98%"}, {"frequency_cm-1": 489, "symmetry": "A1g", "relative_intensity": null, "raman_active": true, "kinetic_energy": "O 100%"}, {"frequency_cm-1": 516, "symmetry": "T1g", "relative_intensity": null, "raman_active": false, "kinetic_energy": "O 100%", "motion": "stretches Sn–O"}, {"frequency_cm-1": 545, "symmetry": "T2g", "relative_intensity": null, "raman_active": true, "kinetic_energy": "O 100%"}, {"frequency_cm-1": 586, "symmetry": "T1u", "relative_intensity": 32, "raman_active": false, "kinetic_energy": "O 95%", "motion": "stretches Sn–O"}, {"frequency_cm-1": 661, "symmetry": "T2u", "relative_intensity": null, "raman_active": false, "kinetic_energy": "O 96%", "motion": "stretches Sn–O"}, {"frequency_cm-1": 708, "symmetry": "T2g", "relative_intensity": null, "raman_active": true, "kinetic_energy": "O 100%", "motion": "stretches Sn–O"}]}, "structure": {"origin_choice": 2, "cell": {"a": 10.616}, "sites": [["Nd", "16c", 0, 0, 0], ["Sn", "16d", 0.5, 0.5, 0.5], ["O", "8a", 0.125, 0.125, 0.125], ["O", "48f", 0.4175, 0.125, 0.125]], "relaxed_in": "r²SCAN", "starting_structure": "a calculated one from the Materials Project"}, "ground_state": {"method": "r²SCAN", "program": "our DFT code", "energy_above_hull_meV_per_atom": 0, "magnetic_order_without_4f_moments": "none"}, "notes_on_the_results": {"notes": ["The Born charges, as means over directions and each element's atoms, are 4.07 for Nd, 4.19 for Sn and −2.36 for O. A flat surface's strongest phonon polariton, at which the permittivity is −1, lies at 644 cm⁻¹, and most of its motion is that of lines of higher frequency than the one at 356 cm⁻¹."]}, "run_times": {"this_property": ["Our DFT code, r²SCAN DFPT Γ-point phonons, permittivity and Born charges with their ground state (22 atoms, 3×3×3 k-mesh, 4×4×4 k-mesh for the field's response in a reduced basis): 4.1 min on 16 vCPUs (AMD EPYC)."]}}